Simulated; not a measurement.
{"formula": "K2MgCdSb2", "space_group": "P-4m2", "property": "band gap under pressure", "method": {"name": "r²SCAN+rVV10, from cells of slightly less and more volume with the shape and atoms relaxed, at 0 K", "program": "dft", "known_error": "In our tests of r²SCAN on nine mostly stiff crystals without moments, the gap's dE/d ln V was on average 1.0 eV from the measured one and its dE/dP 7 meV per GPa, though a soft crystal's error per GPa can be many times that."}, "notes": ["The slopes leave out spin–orbit coupling, which can change them.", "The remaining notes are on the crystal's structure and ground state.", "Without spin–orbit coupling, a narrow gap in r²SCAN+rVV10 of a compound of Sb, Te, Hg or Tl can be too wide as well as too narrow.", "With spin–orbit coupling a gap in r²SCAN+rVV10 is usually too narrow, so it needn't be nearer the real one than the gap without."], "values": {"gap_slope_with_pressure_meV_per_GPa": 45.4, "gap_slope_with_log_volume_eV": -1.22, "least_direct_gap_slope_with_log_volume_eV": -1.33, "hydrostatic_bulk_modulus_GPa": 26.9}, "structure": {"cell": {"a": 4.774, "c": 8.237}, "sites": [["K", "2g", 0, 0.5, 0.3488], ["Mg", "1a", 0, 0, 0], ["Cd", "1b", 0.5, 0.5, 0], ["Sb", "2g", 0, 0.5, 0.7926]], "relaxed_in": "r²SCAN+rVV10", "starting_structure": "a calculated one from the Open Quantum Materials Database"}, "ground_state": {"method": "r²SCAN+rVV10", "program": "dft", "energy_above_hull_meV_per_atom": 0, "band_gap_eV": 0.84, "band_gap_with_spin_orbit_eV": 0.65, "magnetic_order": "none"}, "notes_on_the_results": {"notes": ["With 2% less and more volume (steps of 0.02 in ln V), and the shape and atoms relaxed, the pressure changes by +0.57 and −0.51 GPa, which is a bulk modulus of 26.9 GPa. Each 1% of volume changes a by 0.29% and c by 0.43%.", "The r²SCAN+rVV10 gap changes by +23 meV when squeezed and by −26 meV when stretched, so dE/d ln V is −1.22 eV and dE/dP is 45.4 meV per GPa.", "The least direct gap changes by +25 meV when squeezed and by −28 meV when stretched, so its dE/d ln V is −1.33 eV and its dE/dP is 49.2 meV per GPa."]}, "run_times": {"this_property": ["r²SCAN+rVV10 relaxation in a fixed cell, 5 runs (6 atoms, 192 k-points): from 12 s (1 step) to 27 s (4 steps) on 4 vCPUs (Intel Xeon), summing to 89 s.", "r²SCAN+rVV10 single point with band energies, 3 runs (6 atoms, 128 k-points): from 12 s (bands at 35 k-points) to 13 s (bands at 34 k-points) on 4 vCPUs (Intel Xeon), summing to 38 s.", "Together these used 8.5 vCPU-minutes."]}}